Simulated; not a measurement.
{"formula": "Ba(OH)2·H2O", "space_group": "Pmc2_1", "property": "surface energy and band edges", "of": {"face": "(0 0 1)", "terminations": ["O, with 2 H at 0.37 Å beneath it as cut", "O, with H at 0.28 Å beneath it as cut"]}, "method": {"name": "r²SCAN+rVV10 on a slab", "program": "dft"}, "notes": ["The cut breaks 12.2 Ba–O (2.79 to 2.81 Å) bonds per nm², for the two new faces together.", "The slab's two sides differ, so its energy and stress are their means, and any pair of numbers is in the order of the terminations.", "The slab is bare and stoichiometric. A learned potential (PET-OMat) chose its cut.", "The remaining notes are on the crystal's structure and ground state.", "The gap in r²SCAN+rVV10 is typically 20 to 30% too narrow, by our tests."], "caution": "Some of these results are doubtful; see the notes after them.", "structure": {"cell": {"a": 3.914, "b": 6.259, "c": 6.77}, "sites": [["Ba", "2a", 0, 0.1503, 0], ["O", "2a", 0, 0.2925, 0.3934], ["O", "2b", 0.5, 0.0613, 0.7176], ["O", "2b", 0.5, 0.4717, 0.0336], ["H", "2b", 0.5, 0.1916, 0.6407], ["H", "2b", 0.5, 0.4843, 0.1759], ["H", "4c", 0.2004, 0.3732, 0.448]], "relaxed_in": "r²SCAN+rVV10", "starting_structure": "a calculated one from the Materials Project", "slab": {"atoms": 48, "thickness_A": 20.3, "surface_cell": {"a": 3.91, "b": 6.26, "gamma": 90.0}}}, "values": {"mean_surface_energy_J_per_m2": null, "ionisation_energy_eV": null, "electron_affinity_eV": null}, "ground_state": {"method": "r²SCAN+rVV10", "program": "dft", "energy_above_hull_meV_per_atom": 0, "magnetic_order": "none"}, "notes_on_the_results": {"notes": ["As cut, the slab has an electric field inside, from a polar cut or from charge that passes between its sides, and it wasn't relaxed. Another termination of this face needn't have one. Such a field tilts a slab's levels, and makes its energy depend on its thickness. So its figures are unreliable, and none is given as a value."], "on_the_method": {"known_error": "None applies, since it gives no value."}}, "run_times": {"this_property": ["The learned potential PET-OMat, first guess at the structure, which DFT may not use (16 atoms): 13 s on 4 vCPUs (AMD EPYC).", "The learned potential PET-OMat, screening and relaxations of candidate slabs, 5 runs (at most 128 atoms): from 2.9 min (1 face) to 12 min (13 faces) on 16 vCPUs (AMD EPYC), summing to 27 min.", "r²SCAN+rVV10 relaxation in a fixed cell, 10 runs (cell with vacuum): from 15 s (32 atoms, 15 k-points, 6 steps) to 59 s (80 atoms, 6 k-points, 12 steps) on 16 vCPUs (AMD EPYC), summing to 6.7 min.", "r²SCAN+rVV10 single point, 7 runs: from 10 s (16 atoms, 72 k-points) to 25 s (32 atoms, 18 k-points, cell with vacuum) on 4 vCPUs (AMD EPYC), summing to 98 s.", "r²SCAN+rVV10 single point, 19 runs: from 10 s (64 atoms, 4 k-points, cell with vacuum) to 1.9 min (80 atoms, 84 k-points, cell with vacuum) on 16 vCPUs, summing to 9.7 min.", "r²SCAN+rVV10 single point with band energies, 5 runs (cell with vacuum): from 30 s (48 atoms, 18 k-points, bands at 26 k-points) to 99 s (128 atoms, 6 k-points, bands at 14 k-points) on 16 vCPUs (AMD EPYC), summing to 5.3 min.", "r²SCAN+rVV10 single point with band energies, 2 runs (16 atoms, bands at 1 k-point): 9 s (45 k-points) and 9 s (54 k-points) on 4 vCPUs (AMD EPYC).", "HSE06 single point with band energies (16 atoms, 45 k-points, bands at 3 k-points): 18 s on 16 vCPUs (AMD EPYC).", "HSE06 single point, 5 runs (cell with vacuum): from 25 s (32 atoms, 8 k-points) to 60 s (80 atoms, 4 k-points) on 16 vCPUs (AMD EPYC), summing to 3.7 min.", "Together these used 14 vCPU-hours.", "These runs were for 7 cuts of its faces together."]}}